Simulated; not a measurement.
{"formula": "TiMnRh2", "space_group": "P4/mmm", "property": "altermagnetism and spin splitting", "method": {"name": "r²SCAN", "program": "dft", "known_error": "Its classing of a given order agreed with a second analysis for all 137 antiferromagnets in our tests, so it is as sure as the calculated order and structure."}, "notes": ["These values belong to the calculated collinear order, which may well not be the real one, and another order would have others.", "The remaining notes are on the crystal's structure and ground state.", "r²SCAN can give a metal moments that are too large, or that the real one lacks, and can choose the wrong order."], "caution": "The crystal's structure or ground state is in some doubt; see the notes after the results.", "structure": {"cell": {"a": 3.097, "c": 6.037}, "sites": [["Ti", "1a", 0, 0, 0], ["Mn", "1b", 0, 0, 0.5], ["Rh", "2h", 0.5, 0.5, 0.2416]], "relaxed_in": "r²SCAN", "starting_structure": "a calculated one from the Open Quantum Materials Database"}, "values": {"is_altermagnet": false, "largest_spin_moment_within_a_sphere_μB": 4.07}, "ground_state": {"method": "r²SCAN", "program": "dft", "energy_above_hull_meV_per_atom": 7, "magnetic_order": "antiferromagnetic", "kind_of_order_is_decided_in_this_method": false}, "notes_on_the_results": {"notes": ["In the calculated order, spins are parallel out to 4.38 Å, and opposed in all of the Mn–Mn pairs at 6.04 Å and in none at 6.19 Å. The real crystal's pattern can be another.", "It isn't an altermagnet, since a translation takes one spin's atoms to the other's, which makes the two spins' bands the same at every k-point. None of the orders that were searched is one.", "The remaining notes are on the crystal's structure and ground state.", "The crystal lies 7 meV per atom above another structure of this formula, one from the Materials Project in space group Fm-3m.", "The magnetic order is undecided, since the lowest states are too close to rank with confidence."]}}